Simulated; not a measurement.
{"formula": "Na2Sc2PaSe6", "space_group": "C2/m", "property": "relaxed structure and formation energy", "method": {"name": "r²SCAN+rVV10", "program": "dft", "known_error": "On compounds of Pa to Cm in our tests, with or without rVV10, it missed over 50 measured formation enthalpies by 0.07 to 0.08 eV per atom and 147 volumes by 2.2% on average. Its competing phases and elements may have used any of our builds. Put on one zero, their energies agreed within 0.13 meV per atom in nine of ten, but about one magnetic run in fifty ended in another state."}, "notes": ["A learned potential took the relaxation's first steps, and DFT finished it. No distortion of lower symmetry was looked for, except any that an order of spins or orbitals brings, so the crystal may be unstable against one.", "The values with spin–orbit coupling rest on a further run, with no atom moved and the spins started along c. All the others leave it out. With Pa to Cm we haven't tested the coupling's effect on the formation energy against measurement, and it can differ much between functionals and between programs.", "The hull is built from a list of measured and predicted phases of these elements, in the same method. Most of those were relaxed by a learned potential and then loosely by DFT, which in a few left the potential's cell as it was.", "In our tests the cohesive energies of 22 transition metals missed by 0.4 eV per atom on average, and a compound carries its elements' errors in proportion.", "In our tests the cohesive energies of Th to Cm missed by up to 1 eV per atom.", "A label such as Se1 counts that element's sites, in the structure's order.", "The formation energy is relative to bcc Na, hcp Sc (ferromagnetic in r²SCAN+rVV10, unlike the real metal; the moments lower that metal by about 40 meV per Sc atom), tetragonal Pa and trigonal Se.", "Our list of phases has no other structure of this formula, so none was compared.", "Few compounds of Pa have been made, so a missing competing phase is likelier than usual.", "A partly filled 5f shell has several states in r²SCAN, and a calculation can end in one that is up to 0.1 eV per atom above the lowest, with another gap and another ranking of the magnetic orders.", "The moments on protactinium are the spins alone, without the orbital moment, which opposes the spin and is usually as large or larger. The real moments on protactinium, and their order, may be quite different, or they may vanish.", "Protactinium has no stable isotope, so this crystal is radioactive.", "Its two gaps alone don't show whether spin–orbit coupling has inverted the bands.", "With spin–orbit coupling a gap in r²SCAN+rVV10 is usually too narrow, unless the bands are inverted, so it needn't be nearer the real one than the gap without.", "r²SCAN+rVV10 can choose the wrong magnetic order, or give one to a crystal that really has none."], "caution": "Some of these results are doubtful; see the notes after them.", "values": {"formation_energy_eV_per_atom": -1.76, "energy_above_hull_meV_per_atom": 30, "cohesive_energy_eV_per_atom": 4.83, "band_gap_eV": 0.35, "gap_is_direct": false, "least_direct_gap_eV": 0.38, "density_g_per_cm3": 4.93, "volume_Å3_per_atom": 25.75, "magnetic_order": "ferromagnetic", "kind_of_order_is_decided_in_this_method": false, "net_moment_μB_per_formula_unit": 1.0, "formation_energy_with_spin_orbit_eV_per_atom": -1.759, "band_gap_with_spin_orbit_eV": 0.21, "dimensions_of_bonding": 3, "is_polar": false, "nearest_neighbours_Å": {"Sc–Se": 2.73, "Pa–Se": 2.84, "Na–Se": 2.94}, "neighbours": {"Na": "6 Se (2 at 2.94 and 4 at 3.00 Å) [NaSe₆ octahedron, angles 82 to 98°]", "Sc": "6 Se (4 at 2.73 and 2 at 2.74 Å) [ScSe₆ octahedron]", "Pa": "6 Se (4 at 2.84 and 2 at 2.85 Å) [PaSe₆ octahedron, angles 86 to 94°]", "Se1": "2 Sc at 2.74 Å, 1 Pa at 2.85 Å and 2 Na at 3.00 Å", "Se2": "2 Sc at 2.73 Å, 1 Pa at 2.84 Å and 2 Na at 2.94 and 3.00 Å"}, "shortest_distances_of_other_pairs_Å": {"Na–Na": 3.93, "Sc–Sc": 3.97, "Sc–Pa": 3.98}, "lowest_mixture_of_other_formulas": [{"formula": "NaScSe2", "space_group": "R-3m", "share_of_atoms": 0.727, "formation_energy_eV_per_atom": -1.847, "structure_is_by_analogy": true}, {"formula": "PaSe2", "space_group": "Pnma", "share_of_atoms": 0.273, "formation_energy_eV_per_atom": -1.637, "structure_is_by_analogy": true}], "energy_above_that_mixture_meV_per_atom": 30}, "structure": {"cell": {"a": 6.873, "b": 11.987, "c": 7.243, "beta": 108.29}, "sites": [["Na", "4g", 0, 0.1639, 0], ["Sc", "4h", 0, 0.3332, 0.5], ["Pa", "2c", 0, 0, 0.5], ["Se", "4i", 0.2734, 0, 0.2752], ["Se", "8j", 0.2457, 0.1733, 0.724]], "relaxed_in": "r²SCAN+rVV10", "before_relaxation": {"source": "a calculated one from the Alexandria database", "space_group": "C2/m", "cell": {"a": 6.885, "b": 11.97, "c": 7.454, "beta": 107.97}, "sites": [["Na", "4g", 0, 0.1649, 0], ["Sc", "4h", 0, 0.3329, 0.5], ["Pa", "2c", 0, 0, 0.5], ["Se", "4i", 0.27, 0, 0.2805], ["Se", "8j", 0.2433, 0.1712, 0.72]]}}, "notes_on_the_results": {"notes": ["Through its 6 Se, Na shares edges with 3 Na, 4 Sc and 2 Pa, and corners with 4 Sc and 2 Pa. Through its 6 Se, Sc shares edges with 4 Na, 3 Sc and 3 Pa, and corners with 4 Na. Through its 6 Se, Pa shares edges with 4 Na and 6 Sc, and corners with 4 Na.", "The magnetic order is undecided, since the lowest states are too close to rank with confidence.", "The band gap is indirect, from Γ to the zone-boundary point k = (0.5, 0.5, −0.5). Both edges of the gap belong to the majority spin. The least direct gap within one spin lies at the zone-boundary point k = (0, 1, 0). r²SCAN puts the filled 5f levels of protactinium too high and the empty ones too low, so the real gap may be much wider than r²SCAN's. Here k is in the reciprocal axes of the conventional cell."]}, "run_times": {"relaxation_and_ground_state": ["The learned potential PET-MAD, first guess at the structure, which DFT may not use (11 atoms): 12 s on 4 vCPUs (Intel Xeon).", "r²SCAN+rVV10 single point, 4 runs (11 atoms): from 6 s (45 k-points, light settings) to 11 s (36 k-points, spin-polarised) on 4 vCPUs (AMD EPYC), summing to 36 s.", "r²SCAN+rVV10 single point, 12 runs (spin-polarised): from 8 s (11 atoms, 60 k-points, light settings) to 36 s (44 atoms, 16 k-points, light settings) on 16 vCPUs, summing to 4.3 min.", "r²SCAN+rVV10 relaxation (11 atoms, 80 k-points, spin-polarised, 5 steps): 28 s on 16 vCPUs (Intel Xeon).", "r²SCAN+rVV10 single point with band energies, 3 runs (11 atoms, spin-polarised): from 12 s (45 k-points, bands at 11 k-points) to 88 s (160 k-points, bands at 150 k-points) on 16 vCPUs (Intel Xeon), summing to 2.1 min.", "r²SCAN+rVV10+SOC single point with band energies, 2 runs (11 atoms, 45 k-points): 33 s (bands at 11 k-points) and 54 s (with a search for the band edges over many further k-points) on 16 vCPUs (Intel Xeon).", "Together these used 2.3 vCPU-hours."]}}